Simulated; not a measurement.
{"formula": "Ca2YPtO6", "space_group": "P2_1/c", "property": "orbital make-up of the electronic states", "method": {"name": "r²SCAN, with Löwdin's projections of the states", "program": "our DFT code", "known_error": "In our tests on 61 crystals, our DFT code and VASP agreed within 0.05 eV on a centre and 1 point on a share nine times in ten, but another choice of orbitals often changes a share by 10 to 60% of itself, and typically moves a centre by 0.1 eV, or by 0.3 for an early metal's d and 0.7 for a metal's p."}, "notes": ["Our DFT code projects the states on free atoms' orbitals, made orthogonal by Löwdin's method, and our own script averages over energy, so counts and shares are approximate.", "A shell's centre is the mean energy of the middle 80% of its filled states, over all its element's atoms, and its marks are the means around their 10% and 90% points. Its count includes its share of the bonds, so a formally empty shell has one too.", "What a shell has below the lowest energy that is counted, as in the 2s bands of N, O and F, is left out, so its count can be short.", "Energies are from the Fermi level, and states are counted down to −12 eV. A shell may have gaps between its marks, so its centre is a mean and needn't be a level. Weight in a distant band can pull a mark far out, and the centre too.", "Densities of states are of both spins, and are converged to about 5%, except beside narrow peaks and in dips. Those at the Fermi level are averaged over about 0.1 eV, so beside a steep edge they take in its tail.", "The rest of the states lies in shells that aren't named, such as most elements' outer s, or in no orbital, as between the atoms. Most metals' empty p shells aren't projected on, so their neighbours' counts and shares take in part of that weight.", "The empty d shell of Ca is projected on for the shares, and not for the counts.", "The d shells of Ca and Y are wide enough to take in part of the neighbours' states, so their weight in the filled states and at the Fermi level can be too high.", "These states are calculated without spin–orbit coupling, which would split Pt 5d.", "The remaining notes are on the crystal's structure and ground state.", "Without a U, r²SCAN can turn an insulating oxide or halide with moments into a metal.", "The magnetic orders were compared without spin–orbit coupling, which is strong on Pt, and can change which is lowest.", "r²SCAN can give a metal moments that are too large, or that the real one lacks, and can choose the wrong order."], "caution": "The crystal's structure or ground state is in some doubt; see the notes after the results.", "structure": {"cell": {"a": 5.567, "b": 5.779, "c": 9.673, "beta": 124.43}, "sites": [["Ca", "4e", 0.2682, 0.0579, 0.75], ["Y", "2a", 0, 0, 0], ["Pt", "2d", 0.5, 0, 0.5], ["O", "4e", 0.1556, 0.0437, 0.267], ["O", "4e", 0.2708, 0.6891, 0.0574], ["O", "4e", 0.382, 0.2156, 0.0616]], "relaxed_in": "r²SCAN", "starting_structure": "a calculated one from the Alexandria database"}, "values": {"filled_shells": {"Y 4d": {"electrons_per_atom": 1.3, "centre_eV": -3.11, "lower_mark_eV": -5.9, "upper_mark_eV": -1.2}, "Pt 5d": {"electrons_per_atom": 7.3, "centre_eV": -4.37, "lower_mark_eV": -6.1, "upper_mark_eV": -0.3}, "O 2p": {"electrons_per_atom": 5.0, "centre_eV": -2.64, "lower_mark_eV": -5.6, "upper_mark_eV": -0.9}}, "states_at_the_fermi_level_per_eV_per_atom": 0.44, "mean_states_per_eV_per_atom_in_ranges_from_the_fermi_level": {"−1.5 to 0 eV": 0.61, "−0.3 to 0 eV": 0.63, "0 to 0.3 eV": 0.33, "0 to 1.5 eV": 0.068}, "shares_at_the_fermi_level_percent": {"O 2p": 56, "Pt 5d": 38, "Ca 3d": 3, "Y 4d": 1, "the rest": 3}, "states_at_the_fermi_level_per_eV_per_atom_of_its_element": {"Ca 3d": 0.059, "Y 4d": 0.037, "Pt 5d": 1.64, "O 2p": 0.41}}, "ground_state": {"method": "r²SCAN", "program": "our DFT code", "energy_above_hull_meV_per_atom": 54, "magnetic_order": "ferromagnetic"}, "notes_on_the_results": {"notes": ["Within 1.5 eV of the Fermi level the density of states, per eV and atom and averaged over about 0.1 eV, is highest (1.36) at the lower end of that range. Within 1.5 eV of the Fermi level it is lowest (0.000) at the upper end of that range.", "The remaining notes are on the crystal's structure and ground state.", "Spin–orbit coupling takes the ground state's density of states at the Fermi level from 0.44 to 0.61 per eV per atom. So large a change may come from a sharp peak, and is then unreliable.", "Spin–orbit coupling takes the ground state's largest spin moment from 0.33 to 0.14 μB."]}, "run_times": {"this_property": ["Our DFT code, r²SCAN single point with density of states, 2 runs (20 atoms, 210 k-points, 1,296-point k-mesh for the density of states, spin-polarised): 2.5 to 3.0 min each on 16 vCPUs (AMD EPYC).", "Of these, the runs added for the analysis of the shells (methods run: r²SCAN) used 47 vCPU-minutes.", "Of these, the runs added for the analysis of the Fermi level (methods run: r²SCAN) used 41 vCPU-minutes.", "A calculation may also rest on runs that weren't added for it."]}}